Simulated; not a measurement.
{"formula": "Fe3Co4", "space_group": "R-3m", "property": "relaxed structure and formation energy", "method": {"name": "r²SCAN", "program": "dft", "known_error": "On magnetic metals in our tests, it missed measured formation enthalpies by 0.08 eV per atom and volumes by 2% on average. Its competing phases and elements may have used any of our builds. Put on one zero, their energies agreed within 0.13 meV per atom in nine of ten, but about one magnetic run in fifty ended in another state."}, "notes": ["A learned potential took the relaxation's first steps, and DFT finished it. No distortion of lower symmetry was looked for, except any that an order of spins or orbitals brings, so the crystal may be unstable against one.", "The hull is built from a list of measured and predicted phases of these elements, in the same method. Most of those were relaxed by a learned potential and then loosely by DFT, which in a few left the potential's cell as it was.", "In our tests the cohesive energies of 22 transition metals missed by 0.4 eV per atom on average, and a compound carries its elements' errors in proportion.", "The states at the Fermi level are averaged over about 0.1 eV.", "A label such as Fe1 counts that element's sites, in the structure's order.", "The formation energy is relative to ferromagnetic bcc Fe and ferromagnetic fcc Co (lower in r²SCAN than its usual form).", "r²SCAN puts the magnetic metals Cr, Fe and Co too low in energy beside many of their compounds, so one that has been made can seem unstable, most of all where that element is among its competing phases. In our tests, the formation energies of CoSb, Co₂P, Zr₂Co, HfCo₂, FeGe, FeSi and Cr₃Si lay about 0.1 to 0.2 eV per atom above measured ones, but those of Pt's alloys with Cr or Fe (CrPt₃, FePt, FePt₃ and Fe₃Pt) lay about as far below.", "r²SCAN can give a metal moments that are too large, or that the real one lacks, and can choose the wrong order."], "values": {"formation_energy_eV_per_atom": -0.168, "energy_above_hull_meV_per_atom": 21, "cohesive_energy_eV_per_atom": 4.87, "band_gap_eV": 0.0, "states_at_fermi_level_per_eV_per_atom": 0.46, "unenhanced_sommerfeld_coefficient_mJ_per_K2_per_mol_of_atoms": 1.08, "density_g_per_cm3": 8.44, "volume_Å3_per_atom": 11.33, "magnetic_order": "ferromagnetic", "kind_of_order_is_decided_in_this_method": true, "net_moment_μB_per_formula_unit": 15.97, "dimensions_of_bonding": 3, "is_polar": false, "nearest_neighbours_Å": {"Fe–Co": 2.43}, "neighbours": {"Fe1": "8 Co (2 at 2.43 and 6 at 2.45 Å) and 6 Fe at 2.82 Å", "Fe2": "10 Co (1 at 2.44, 6 at 2.45 and 3 at 2.85 Å) and 4 Fe (1 at 2.47 and 3 at 2.82 Å)", "Co1": "7 Fe (1 at 2.43, 3 at 2.45 and 3 at 2.85 Å) and 7 Co (3 at 2.46, 1 at 2.47 and 3 at 2.82 Å)", "Co2": "7 Fe (1 at 2.44 and 6 at 2.45 Å) and 7 Co (1 at 2.47, 3 at 2.82 and 3 at 2.83 Å)"}, "lowest_mixture_of_other_formulas": [{"formula": "Fe2Co3", "space_group": "I4/mmm", "share_of_atoms": 0.714, "formation_energy_eV_per_atom": -0.176, "structure_is_from": "Alexandria"}, {"formula": "FeCo", "space_group": "Pm-3m", "share_of_atoms": 0.286, "formation_energy_eV_per_atom": -0.219, "structure_is_from": "the Materials Project"}], "energy_above_that_mixture_meV_per_atom": 21}, "structure": {"cell": {"a": 4, "c": 17.171}, "sites": [["Fe", "3a", 0, 0, 0], ["Fe", "6c", 0, 0, 0.428], ["Co", "6c", 0, 0, 0.1418], ["Co", "6c", 0, 0, 0.2858]], "relaxed_in": "r²SCAN", "before_relaxation": {"source": "a calculated one from the Alexandria database", "space_group": "R-3m", "cell": {"a": 4.009, "c": 17.186}, "sites": [["Fe", "3a", 0, 0, 0], ["Fe", "6c", 0, 0, 0.4291], ["Co", "6c", 0, 0, 0.1402], ["Co", "6c", 0, 0, 0.2862]]}}, "notes_on_the_results": {"notes": ["Another structure of this formula, one from Alexandria in space group I4/mmm, lies 21 meV per atom below the crystal. That structure has a formation energy of −0.189 eV per atom and 11.3 Å³ per atom, and is listed with 7 atoms in its primitive cell. On its own mesh of k-points, that structure's gap is zero in r²SCAN."]}, "run_times": {"relaxation_and_ground_state": ["The learned potential PET-OMat, first guess at the structure, which DFT may not use (7 atoms): 8 s on 4 vCPUs (AMD EPYC).", "r²SCAN single point, 13 runs (7 atoms): from 7 s (675 k-points, light settings) to 24 s (1,323 k-points, spin-polarised) on 4 vCPUs (AMD EPYC), summing to 2.7 min.", "r²SCAN single point, 26 runs (spin-polarised): from 8 s (14 atoms, 392 k-points, light settings) to 74 s (14 atoms, 350 k-points, light settings) on 16 vCPUs (AMD EPYC), summing to 6.8 min.", "r²SCAN relaxation, 6 runs (spin-polarised): from 9 s (7 atoms, 500 k-points, 5 steps) to 48 s (28 atoms, 120 k-points, 8 steps) on 16 vCPUs (AMD EPYC), summing to 2.3 min.", "r²SCAN single point (7 atoms, 675 k-points, spin-polarised, light settings): 3.4 min on 4 vCPUs (AMD EPYC).", "r²SCAN single point with band energies (7 atoms, 1,323 k-points, bands at 264 k-points, spin-polarised): 16 s on 16 vCPUs (AMD EPYC).", "Together these used 2.9 vCPU-hours."]}}